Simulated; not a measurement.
{"formula": "CaInBi", "space_group": "Pnma", "property": "optical response and colour of a metal", "method": {"name": "r²SCAN+rVV10", "program": "dft", "known_error": "In our tests on 21 metals, its reflectance near 633 nm missed the measured one by 4 percentage points in the median, but by 19 to 28 in copper, TiN and AuAl₂, and in an earlier test by 38 in VN."}, "notes": ["The spectrum is that of independent particles, without local fields or spin–orbit coupling. The free electrons' damping isn't calculated, but taken as 0.1 eV. The transitions between bands are smeared by 0.1 eV, and their lifetimes, which would smooth peaks and dips, are left out.", "A reflectance is a flat surface's at normal incidence, and the colour is that of its mirror reflection in daylight. They and ε are means over polarisations. The film is free-standing and has that mean ε, and the sunlight is AM1.5G. The sphere is far smaller than the wavelength, and a value for a range is a mean over photon energy.", "The lowest plasmon is taken as the first energy at which ε₁ rises through zero with an ε₂ under 2, or under 5 if that zero is sharp. The strongest peak of energy loss can lie far higher. Over 8 eV ε₁ often grazes zero, so the plasmon can be many eV wide, and another zero could have counted. Its energy hasn't been tested against measurement."], "values": {"unscreened_plasma_energy_of_free_electrons_eV": 2.72, "least_unscreened_plasma_energy_over_polarisations_eV": 2.54, "polarisation_of_plasmon_and_onset": "along b", "lowest_plasmon_eV": 11.66, "interband_onset_eV": null, "reflectance_percent": {"450 nm": 54, "550 nm": 53, "633 nm": 54, "650 nm": 54}, "permittivity_at_633_nm": {"ε1": 4.2, "ε2": 24}, "interband_ε2": {"0.5 eV": 21, "0.75 eV": 22, "1 eV": 20, "1.25 eV": 20, "1.5 eV": 22, "2 eV": 23, "3 eV": 16, "5 eV": 5.7}, "colour_CIELAB": {"L*": 78, "a*": 1, "b*": 0, "C*": 1}, "sunlight_absorbed_by_an_opaque_piece_percent": 48, "daylight_through_a_10_nm_film_percent": 21, "width_of_hyperbolic_range_eV": 0.0, "absorption_of_a_small_sphere_in_water_um2_per_um3": {"400 to 700 nm": 13, "700 to 1350 nm": 4.2}, "mean_interband_ε2_from_800_to_2500_nm": 21}, "structure": {"cell": {"a": 8.963, "b": 4.462, "c": 9.239}, "sites": [["Ca", "4c", 0.0803, 0.25, 0.1836], ["In", "4c", 0.1039, 0.25, 0.5373], ["Bi", "4c", 0.196, 0.25, 0.8449]], "relaxed_in": "r²SCAN+rVV10", "starting_structure": "a calculated one from the Alexandria database"}, "ground_state": {"method": "r²SCAN+rVV10", "program": "dft", "energy_above_hull_meV_per_atom": 66, "magnetic_order": "none"}, "notes_on_the_results": {"notes": ["The free electrons' plasma energy is 2.72 eV (2.7 along a, 2.9 along b and 2.5 along c). The plasmon is given for light polarised along b, where the crystal conducts best. That polarisation's ε₁ first rises through zero at 0.43 eV, but with an ε₂ of 36 that is too damped to count as a plasmon. The lowest zero that is sharp, or has little loss, is the plasmon at 11.66 eV.", "Up to 8 eV, the mean ε₂ of the transitions between bands has local peaks of 23 at 0.8 eV and 27 at 1.8 eV. For light polarised along b, the ε₂ of the transitions between bands is already over 1 at 0.3 eV, the lowest energy that is looked at, so no onset is given. A clear window, in which it stays under 1 just above the plasmon, is looked for only where the plasmon lies under 5 eV.", "At 633 nm, depending on the polarisation, it reflects 52% along a, 52% along b and 58% along c, a contrast of 6 points.", "The absorption of a small sphere of it in water has no strong, clear peak between 0.5 and 5 eV, but rises to 92 μm² per μm³ by 5 eV. The sphere's plasmon needs ε₁ near −3.5 and a small ε₂.", "From 2.24 eV to 2.81 eV, ε₁ is negative for one polarisation and positive for another, and that is the widest of several such stretches. But to count as hyperbolic it has to be larger in size than ε₂ in both, and no such range is 0.05 eV wide. Within that stretch it comes nearest at 2.72 eV, where ε is 1.9 + 18i along a, −1.6 + 15i along b and −1.0 + 23i along c.", "The remaining notes are on the crystal's structure and ground state.", "The crystal lies 66 meV per atom above another structure of this formula, one built by analogy with a form of CaInSb, in space group Cmcm."]}, "run_times": {"this_property": ["r²SCAN+rVV10 single point with independent-particle optics (12 atoms, 160 k-points, 80-point k-mesh for the optics, 198 bands, k·p interpolation between the k-points): 65 s on 16 vCPUs (Intel Xeon)."]}}